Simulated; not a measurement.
{"formula": "Si", "space_group": "Fd-3m", "property": "point defect", "of": {"defect": "O on Si's site"}, "method": {"name": "HSE06 supercell at one k-point, with the atoms relaxed from where r²SCAN left them after a search in PBEsol, and corrected for its size, with r²SCAN's changes of energy in a larger supercell of 128 atoms", "program": "VASP 6.6.1, with our DFT code for the band gap and the permittivities, our DFT code for the step to the valence-band top, and pydefect 0.10.1 for the correction", "known_error": "This sort of defect wasn't checked systematically, but donors' levels deeper than 0.1 eV were 0.3 eV from measured ones on average, and anion vacancies' 0.5 eV; those tests had no larger supercell and no relaxation in the hybrid. This method failed a later check on impurities of many sorts, though it would have passed without the cases in Ge. It missed 11 of 52 measured levels, and we allowed at most a fifth. With each missed one put at a band edge, it was off by 17% of the gap on average, and a guess of mid-gap by 24%. That leaves out 54 more, which it hadn't settled or hadn't been run for. Of the 33 in hosts other than Ge it missed 2, and was off by 9%, against that guess's 24%. Any check of this hybrid's levels against measurement, here or in the notes, used r²SCAN's step from the supercell's highest filled level to the valence-band top. None was repeated with the hybrid's own step, which is used here. That step is calculated in our DFT code, and is taken to be the same in VASP."}, "notes": ["Only the nearest neighbours are listed, so longer bonds may be left out."], "caution": "Some of these results are doubtful; see the notes after them.", "values": {"host_band_gap_eV": 1.15, "stable_charges": [0, -1], "further_charges_may_be_stable": true, "transition_levels": [{"charges": "0/-1", "above_valence_band_eV": 0.89, "below_conduction_band_eV": 0.26}]}, "measured": ["Measured on Si (Fd-3m): defect level above the valence band 0.03 eV (for O, acceptor).", "Measured on Si (Fd-3m): defect level above the valence band 0.41 eV (for O, acceptor, deep level).", "Measured on Si (Fd-3m): defect level below the conduction band 0.16 eV (for O, acceptor (-/0), off-centre substitutional site)."], "structure": {"origin_choice": 2, "cell": {"a": 5.444}, "sites": [["Si", "8a", 0.125, 0.125, 0.125]], "relaxed_in": "r²SCAN", "starting_structure": "a measured one from the Crystallography Open Database"}, "ground_state": {"method": "r²SCAN", "program": "our DFT code", "energy_above_hull_meV_per_atom": 0, "magnetic_order": "none"}, "notes_on_the_results": {"notes": ["Charges from +2 to −2 were calculated, in a supercell of 54 atoms whose images lie 11.5 Å apart. There, at one mean-value k-point, away from Γ, VASP relaxed 20 defect structures with PBEsol, and then, with r²SCAN, the best at each charge that the defect held. A relaxation stops, often at its first step in the second functional, once it is predicted to gain under 4 meV more in the first or 8 meV in the second, and that gain is counted. One that runs out of steps may have up to 50 meV left. The size correction (after Kumagai and Oba) uses a static permittivity of 11.7.", "VASP then relaxed the perfect cell and three of the defect's structures in HSE06, on the same lattice. The perfect cell's atoms hardly moved. The valence-band top is the perfect cell's highest level, moved by HSE06's own step from its k-point to the true top, and the gap of 1.1 eV is HSE06's by our DFT code. The step from the perfect cell's highest filled level to the valence-band top is 0.23 eV, by two HSE06 runs in our DFT code on r²SCAN's structures: the perfect supercell at its one k-point, and the crystal's own cell on a k-mesh. Having only one k-point shifts that level, usually downwards through the exact exchange, and counting the step from it cancels that error.", "With r²SCAN, VASP also relaxed the states that are stable or nearly so in a larger supercell, of 128 atoms whose images lie 15.4 Å apart, and corrected them likewise. That changed their energies by +0.04 eV at 0, −0.02 eV at −1 and +0.18 eV at −2. HSE06 wasn't run in that cell, and its energies at those charges are given the same changes.", "As the Fermi level rises through the gap, the defect's charge goes from 0 to −1. (0/−1) lies 0.89 eV above the valence-band top and 0.26 eV below the conduction-band bottom. No positive state was found to be stable in the gap.", "Counting from the valence-band top, the study from r²SCAN's energies, in the same gap, has (0/−1) at 0.95 eV.", "At a charge of 0, it has 2 Si at 1.72 Å, where Si had 4 Si at 2.36 Å (of which 2 Si are now 3.02 Å away), and lies 0.9 Å off the site. At a charge of −1, with one unpaired electron and 60% of the atoms' spin on two Si, it has 2 Si at 1.68 Å, where Si had 4 Si at 2.36 Å (of which 2 Si are now 3.05 Å away), and lies 1.2 Å off the site.", "The defect's own relaxation in HSE06 gained 0.01 eV at 0, 0.01 eV at −1 and 0.03 eV at −2.", "No figures are given for its capture of a hole at a charge of −1, since the runs don't settle how much energy the atoms then give to phonons.", "The study in r²SCAN has this doubt. By a count of its electrons it could be a donor, but no run at a positive charge gave a state that is counted. r²SCAN's valence band lies above HSE06's, and may cover a donor level. So any level near that band may be wrong, and a positive charge may be stable.", "The remaining notes are on the crystal's structure and ground state.", "At its size, the gap in r²SCAN is typically 20 to 40% too narrow, by our tests, and can be under half the real one."]}, "run_times": {"this_property": ["Our DFT code, r²SCAN single point (2 atoms, 6×6×6 k-mesh): 5 s on 4 vCPUs (Intel Xeon).", "Our DFT code, HSE06 single point with band energies (2 atoms, 7×7×7 k-mesh, bands at 3 k-points): 4 s on 16 vCPUs (Intel Xeon).", "Our DFT code, r²SCAN single point with band energies (2 atoms, 432 k-points, bands at 4 k-points): 5 s on 4 vCPUs (Intel Xeon).", "Our DFT code, r²SCAN DFPT Γ-point phonons, permittivity and Born charges with their ground state (2 atoms, 7×7×7 k-mesh, 12×12×12 k-mesh for the density and further k-points of its own for the field's response): 14 s on 4 vCPUs (Intel Xeon).", "pydefect, finite-size charge corrections, 22 runs: 2 s each on 4 vCPUs (Intel Xeon), summing to 44 s.", "Our DFT code, HSE06 single point of the perfect supercell for the step to the valence-band top (54 atoms, 1 k-point): 20 s on 16 vCPUs (Intel Xeon).", "Our DFT code, HSE06 single point with band edges for the step to the valence-band top (2 atoms, 576 k-points): 12 s on 16 vCPUs (Intel Xeon).", "Its runs, timed or not, include those on the perfect crystal, and the semilocal search for the defect's structures."]}}